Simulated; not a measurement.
{"material": "amorphous SiO₂/largely crystalline HfO₂ with an oxide layer of 75% Po and 25% Lu", "family": "dipole layers between amorphous silica and largely crystalline hafnia", "design": {"dopant": "Lu", "codopant": "Po", "share": 75}, "added_cations_1e14_per_cm2": {"Lu": 1.81, "Po": 5.44}, "method": "Learned potentials made this structure. NEP89 quenched the two films, and PET-MAD relaxed them, and then, with every mass set to 25 u, melted the middle of the stack at 5000 K, held it at 3200 K for 4.5 ps, cooled it to 1400 K in 9 ps and then to 100 K, and relaxed it. r²SCAN at 500 eV (PAW, Γ point, dipole correction) then relaxed it for up to 12 steps, towards 0.12 eV/Å. Atoms tagged 0 stayed where the potentials put them, and those tagged 2 moved as one body. The undoped stacks' and crystalline oxides' values were calculated beforehand in the DFT code, with the same PAW files. A threshold shift is the vacuum step of a blank, which is the same stack with a layer of HfO₂, less this stack's.", "check_against_measurements": "This method missed its check: for six elements, differences between mean shifts were 0.32 V off, where 0.25 was allowed and predicting no change gives 0.44. That supports a large change's direction, and not its size. The other quantities are unchecked. No measured shift was compared for Lu. No measured shift was compared for Po.", "limits": "There is no silicon channel, gate metal or fixed charge, and the layer was put at the interface by hand. The potentials have no explicit long-range electrostatics. PET-MAD's energies favour large dipoles more than r²SCAN's do, so it probably exaggerates differences between layers. The slab's free faces can set its gap. The melt's height is fixed by an assumed volume for each oxide, which the added thickness mostly repeats.", "note": "This is one small glass. Its step scatters from glass to glass by 0.6 to 1.2 V, depending on the layer, so only the mean of many is a prediction. A state's shares are as the DFT code divides it among the atoms, and another division would give other shares.", "zero_of_the_shifts": "The blank only adds HfO₂ to HfO₂, which should shift nothing, yet its vacuum step lies 0.26 ± 0.05 V from that of the stack with no layer, for an unknown cause. So the zero of these shifts is unsure by about that much, and those from the blank were mostly more negative than the measured ones.", "threshold_shift_of_all_cells_V": {"mean": -0.796, "standard_error": 0.071, "cells": 125, "mean_from_the_stack_with_no_layer": -0.527}, "r2SCAN": {"vacuum_step_hafnia_less_silica_eV": -2.151, "slab_gap_eV": 3.233, "highest_filled_state_shares": {"O": 0.93, "Si": 0.03, "Hf": 0.01, "Lu": 0.01, "Po": 0.02}, "lowest_empty_state_shares": {"O": 0.47, "Si": 0.01, "Hf": 0.04, "Lu": 0.01, "Po": 0.48}, "threshold_shift_V": 0.47, "largest_force_left_eV_per_angstrom": 0.231, "dopants": {"Lu": {"effective_coordination_number": 5.3, "oxygen_bond_angstrom": 2.216, "share_of_its_oxygens_on_Si": 0.3, "share_of_its_oxygens_on_Hf": 0.6}, "Po": {"effective_coordination_number": 3.69, "oxygen_bond_angstrom": 2.086, "share_of_its_oxygens_on_Si": 0.28, "share_of_its_oxygens_on_Hf": 0.33}}, "Si_O_Si_bridges": 42, "oxygens_on_one_Si": 12, "O_O_bonds": 0}, "structure_from_the_learned_potentials": {"cell_angstrom": [10.5, 10.5, 30.0], "elements": "O O Si O O Si O Si Si O O O Si O O O O O O O O O O Si O O O O O Si Si O Si Si O O O O Si O O O O Si Si O Si Si Si O O Si Si O Si O O O Si O O O Si O Si O O Si O O O Si O O Hf O O O Hf O Hf O O O O O O Hf O O Hf O O O O O Hf O Hf O Hf O Hf O Hf Hf O Hf Hf Hf O Hf O O Hf O O Hf O Hf O Hf O O O O O O O O Hf Hf O Hf O O O O Hf O Hf O O O O O O O O Lu O Po Po O O Po O O O O O Lu Po Po O O Po", "tags": "10111001000001111011110001100110010111100010001010000010110100100001101012122121121112211211112112221122221222212121212211221221111211122221121211111111111111111111111", "positions_angstrom": [[6.538, 7.219, 11.315], [4.267, 9.809, 9.028], [2.63, 2.756, 10.699], [8.17, 3.353, 14.75], [1.819, 2.269, 12.008], [1.011, 0.326, 6.981], [6.202, 9.382, 7.108], [8.832, 10.022, 12.946], [4.406, 6.244, 7.45], [1.91, 1.123, 5.879], [3.037, 5.492, 7.84], [6.726, 3.792, 5.42], [10.164, 8.204, 6.868], [1.21, 6.538, 10.094], [8.132, 0.94, 13.42], [4.551, 8.468, 12.511], [8.519, 3.118, 11.992], [7.624, 4.59, 7.838], [2.518, 9.525, 10.912], [10.395, 5.988, 18.958], [5.181, 2.179, 13.385], [2.768, 1.399, 9.857], [8.337, 10.475, 8.098], [10.288, 6.881, 9.41], [7.386, 8.302, 9.147], [2.019, 3.836, 9.616], [8.178, 9.326, 11.601], [5.408, 3.419, 7.702], [9.9, 5.67, 8.404], [3.567, 9.723, 12.173], [5.001, 7.076, 11.797], [10.489, 1.35, 7.686], [3.357, 1.663, 6.406], [9.049, 4.292, 15.786], [8.288, 2.269, 6.766], [3.961, 7.889, 16.994], [2.409, 4.881, 11.894], [5.465, 2.367, 18.898], [7.809, 8.02, 10.688], [9.252, 4.658, 5.916], [2.946, 2.609, 7.687], [0.332, 9.541, 6.255], [1.994, 7.347, 12.466], [2.288, 4.052, 8.015], [7.985, 3.82, 6.448], [8.599, 2.178, 9.402], [7.692, 2.74, 10.646], [4.647, 9.438, 7.487], [2.827, 10.361, 9.535], [0.233, 6.815, 6.233], [1.908, 10.267, 8.205], [6.268, 4.406, 8.691], [8.918, 1.454, 8.005], [4.84, 5.424, 6.084], [5.153, 1.821, 11.828], [10.433, 8.205, 8.482], [2.95, 10.316, 13.55], [6.781, 4.01, 10.153], [7.622, 9.087, 7.762], [9.16, 7.093, 10.572], [4.16, 0.255, 6.634], [5.475, 5.844, 8.658], [8.751, 2.477, 13.496], [4.175, 7.852, 7.24], [10.364, 5.351, 6.872], [8.543, 8.26, 6.709], [1.026, 4.237, 7.014], [2.349, 6.381, 11.222], [3.857, 6.744, 10.685], [4.233, 2.712, 5.49], [6.569, 1.67, 11.051], [5.255, 3.833, 6.105], [8.066, 0.814, 20.812], [6.679, 0.797, 24.52], [6.834, 2.586, 20.372], [6.682, 4.296, 24.53], [1.428, 0.795, 24.52], [0.324, 0.826, 20.98], [2.723, 9.537, 24.151], [10.007, 8.274, 17.039], [6.742, 5.95, 20.439], [9.449, 2.544, 22.76], [10.282, 3.551, 16.616], [10.412, 10.253, 12.844], [5.75, 9.816, 15.275], [9.12, 7.796, 24.572], [6.727, 6.043, 22.568], [1.269, 1.139, 13.536], [5.677, 4.248, 20.999], [6.724, 9.546, 22.562], [1.425, 5.881, 20.412], [9.599, 5.582, 15.001], [5.726, 9.571, 18.738], [5.542, 7.859, 20.889], [6.728, 2.553, 22.566], [0.155, 4.193, 20.922], [9.456, 4.072, 18.58], [1.476, 6.041, 22.568], [2.726, 2.54, 24.154], [6.68, 7.798, 24.521], [6.922, 9.549, 20.392], [8.322, 2.321, 18.789], [7.975, 9.543, 24.146], [4.196, 9.539, 22.76], [0.062, 0.794, 23.046], [7.976, 2.542, 24.15], [5.56, 0.705, 20.863], [7.976, 6.043, 24.153], [2.724, 6.038, 24.155], [0.061, 7.793, 23.047], [3.869, 7.79, 24.578], [4.336, 0.631, 18.933], [3.874, 4.289, 24.58], [0.476, 9.778, 18.938], [5.31, 7.791, 23.05], [2.549, 2.272, 14.783], [4.198, 6.041, 22.767], [9.485, 0.837, 19.413], [1.427, 7.79, 24.523], [0.065, 4.294, 23.05], [0.457, 2.429, 18.831], [1.719, 9.782, 20.51], [9.12, 0.791, 24.571], [9.447, 9.545, 22.755], [8.192, 4.689, 17.132], [3.868, 0.785, 24.573], [1.478, 2.55, 22.567], [0.471, 7.922, 20.805], [2.686, 4.338, 20.362], [2.796, 1.118, 20.228], [4.466, 7.742, 18.955], [5.315, 4.293, 23.054], [6.791, 7.443, 16.044], [1.636, 2.749, 20.492], [5.43, 2.576, 16.074], [4.2, 2.543, 22.767], [1.474, 9.542, 22.564], [9.124, 4.292, 24.574], [5.31, 0.791, 23.048], [8.079, 7.576, 20.204], [9.714, 7.973, 19.087], [1.431, 4.293, 24.528], [1.598, 8.06, 15.012], [9.448, 6.044, 22.764], [3.352, 0.773, 17.197], [4.926, 5.965, 12.999], [1.97, 5.335, 14.598], [8.464, 8.941, 14.159], [10.304, 2.41, 13.853], [4.415, 1.085, 15.073], [3.311, 9.376, 19.48], [0.585, 6.675, 13.92], [1.352, 9.184, 16.696], [0.768, 0.383, 15.785], [3.101, 3.643, 17.538], [5.054, 4.013, 17.355], [5.728, 6.207, 18.788], [4.621, 5.361, 15.539], [4.21, 3.014, 11.15], [2.791, 6.892, 19.495], [8.438, 9.674, 18.89], [1.652, 2.367, 16.715], [7.581, 9.318, 15.964], [3.556, 4.4, 13.628], [4.581, 0.338, 11.605], [7.997, 4.44, 20.007], [4.834, 7.416, 15.251]]}, "structure_after_r2SCAN": {"cell_angstrom": [10.5, 10.5, 30.0], "elements": "O O Si O O Si O Si Si O O O Si O O O O O O O O O O Si O O O O O Si Si O Si Si O O O O Si O O O O Si Si O Si Si Si O O Si Si O Si O O O Si O O O Si O Si O O Si O O O Si O O Hf O O O Hf O Hf O O O O O O Hf O O Hf O O O O O Hf O Hf O Hf O Hf O Hf Hf O Hf Hf Hf O Hf O O Hf O O Hf O Hf O Hf O O O O O O O O Hf Hf O Hf O O O O Hf O Hf O O O O O O O O Lu O Po Po O O Po O O O O O Lu Po Po O O Po", "tags": "10111001000001111011110001100110010111100010001010000010110100100001101012122121121112211211112112221122221222212121212211221221111211122221121211111111111111111111111", "positions_angstrom": [[6.505, 7.153, 11.32], [4.267, 9.809, 9.028], [2.552, 2.777, 10.666], [7.92, 3.422, 14.585], [1.64, 2.239, 11.902], [1.011, 0.326, 6.981], [6.202, 9.382, 7.108], [8.633, 10.011, 12.908], [4.406, 6.244, 7.45], [1.91, 1.123, 5.879], [3.037, 5.492, 7.84], [6.726, 3.792, 5.42], [10.164, 8.204, 6.868], [1.184, 6.55, 10.153], [7.979, 0.945, 13.372], [4.531, 8.508, 12.455], [8.548, 3.091, 11.953], [7.624, 4.59, 7.838], [2.487, 9.532, 10.904], [9.962, 6.181, 18.777], [5.012, 2.275, 13.356], [2.725, 1.401, 9.849], [8.337, 10.475, 8.098], [10.288, 6.881, 9.41], [7.386, 8.302, 9.147], [1.936, 3.836, 9.586], [8.028, 9.322, 11.559], [5.408, 3.419, 7.702], [9.9, 5.67, 8.404], [3.538, 9.762, 12.146], [4.973, 7.044, 11.833], [10.489, 1.35, 7.686], [3.357, 1.663, 6.406], [8.638, 4.512, 15.593], [8.288, 2.269, 6.766], [3.631, 8.259, 16.78], [2.375, 4.773, 11.846], [5.01, 2.581, 18.648], [7.758, 7.979, 10.676], [9.252, 4.658, 5.916], [2.946, 2.609, 7.687], [0.332, 9.541, 6.255], [2.02, 7.199, 12.576], [2.288, 4.052, 8.015], [7.985, 3.82, 6.448], [8.599, 2.178, 9.402], [7.679, 2.741, 10.627], [4.647, 9.438, 7.487], [2.824, 10.372, 9.522], [0.233, 6.815, 6.233], [1.908, 10.267, 8.205], [6.268, 4.406, 8.691], [8.918, 1.454, 8.005], [4.84, 5.424, 6.084], [5.084, 1.89, 11.804], [10.433, 8.205, 8.482], [2.836, 10.307, 13.523], [6.783, 4.025, 10.156], [7.622, 9.087, 7.762], [9.145, 7.097, 10.578], [4.16, 0.255, 6.634], [5.475, 5.844, 8.658], [8.624, 2.463, 13.471], [4.175, 7.852, 7.24], [10.364, 5.351, 6.872], [8.543, 8.26, 6.709], [1.026, 4.237, 7.014], [2.335, 6.301, 11.257], [3.835, 6.689, 10.722], [4.233, 2.712, 5.49], [6.523, 1.718, 11.074], [5.255, 3.833, 6.105], [7.635, 1.017, 20.588], [6.255, 1.013, 24.286], [6.397, 2.8, 20.141], [6.258, 4.512, 24.295], [1.004, 1.011, 24.286], [-0.112, 1.058, 20.75], [2.3, 9.753, 23.917], [9.714, 8.367, 16.892], [6.325, 6.164, 20.213], [9.025, 2.761, 22.526], [9.871, 3.802, 16.438], [10.226, 10.209, 12.764], [5.552, 10.052, 15.122], [8.697, 8.013, 24.338], [6.303, 6.259, 22.334], [1.09, 1.076, 13.374], [5.238, 4.46, 20.742], [6.3, 9.762, 22.328], [1.032, 6.082, 20.174], [9.143, 5.788, 14.759], [5.328, 9.76, 18.547], [5.113, 8.052, 20.66], [6.304, 2.769, 22.332], [-0.257, 4.395, 20.654], [9.026, 4.277, 18.384], [1.052, 6.257, 22.334], [2.302, 2.756, 23.92], [6.256, 8.014, 24.287], [6.524, 9.73, 20.176], [7.865, 2.533, 18.583], [7.551, 9.759, 23.912], [3.772, 9.755, 22.526], [-0.362, 1.01, 22.812], [7.552, 2.759, 23.916], [5.142, 0.929, 20.635], [7.552, 6.26, 23.919], [2.301, 6.254, 23.921], [-0.363, 8.009, 22.813], [3.445, 8.007, 24.344], [3.933, 0.793, 18.778], [3.45, 4.505, 24.346], [0.081, 9.998, 18.712], [4.886, 8.007, 22.816], [2.305, 2.385, 14.593], [3.774, 6.257, 22.533], [9.043, 1.044, 19.186], [1.004, 8.006, 24.289], [-0.359, 4.51, 22.816], [-0.014, 2.583, 18.589], [1.288, 10.028, 20.303], [8.696, 1.007, 24.337], [9.023, 9.761, 22.52], [7.779, 4.923, 16.925], [3.444, 1.002, 24.339], [1.054, 2.766, 22.333], [0.104, 8.126, 20.577], [2.292, 4.545, 20.223], [2.366, 1.32, 20.011], [4.042, 7.936, 18.715], [4.891, 4.509, 22.82], [6.161, 7.364, 15.516], [1.213, 2.96, 20.23], [4.74, 3.138, 15.823], [3.777, 2.759, 22.532], [1.05, 9.758, 22.33], [8.7, 4.508, 24.34], [4.886, 1.007, 22.814], [7.669, 7.78, 20.011], [9.332, 8.162, 18.906], [1.007, 4.509, 24.294], [1.362, 7.849, 15.095], [9.024, 6.26, 22.53], [3.06, 0.922, 17.009], [4.782, 6.061, 13.126], [1.38, 5.051, 14.37], [8.258, 8.939, 14.11], [10.15, 2.325, 13.961], [4.174, 1.234, 15.06], [2.896, 9.533, 19.349], [0.328, 6.671, 13.796], [1.075, 9.199, 16.612], [0.571, 0.356, 15.588], [2.385, 3.674, 17.518], [4.288, 4.252, 17.368], [5.345, 6.439, 18.537], [3.765, 5.646, 15.564], [4.136, 3.022, 11.076], [2.338, 7.003, 19.058], [8.04, 9.851, 18.685], [1.076, 2.472, 16.394], [7.138, 9.098, 15.788], [3.271, 4.325, 13.742], [4.528, 0.394, 11.613], [7.568, 4.652, 19.805], [4.164, 7.538, 14.94]]}, "run_times": ["melt and quench of 2 cells with the learned potential PET-MAD, 64 runs (167 atoms): 2,198 to 5,566 s each on 4 vCPUs (AMD EPYC, Intel Xeon).", "r²SCAN relaxation, 126 runs (167 atoms): 464 to 2,508 s each on 16 vCPUs (AMD EPYC, Intel Xeon).", "HSE06 single point, 4 runs (167 atoms): 649 to 1,400 s each on 16 vCPUs (AMD EPYC, Intel Xeon)."]}